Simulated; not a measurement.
{"formula": "Y2CoPtO6", "space_group": "P2_1/c", "property": "relaxed structure and formation energy", "method": {"name": "r²SCAN+U (U = 2.3 eV on Co)", "program": "dft", "known_error": "On oxides and halides with a U in our tests, it missed measured formation enthalpies by 0.03 eV per atom and volumes by 1% on average. Its competing phases and elements may have used any of our builds. Put on one zero, their energies agreed within 0.13 meV per atom in nine of ten, but about one magnetic run in fifty ended in another state."}, "notes": ["The values with spin–orbit coupling rest on a further run, with no atom moved and the spins started along c. All the others leave it out.", "The hull is built from a list of measured and predicted phases of these elements, in the same method. Most of those were relaxed by a learned potential and then loosely by DFT, which in a few left the potential's cell as it was.", "The energies of the metals with a U, and of O₂, F₂ and Cl₂, each have a shift that is fitted to measured formation enthalpies.", "A label such as O1 counts that element's sites, in the structure's order.", "The formation energy is relative to hcp Y (ferromagnetic in r²SCAN, unlike the real metal; the moments lower that metal by about 40 meV per Y atom), Co's fitted energy, fcc Pt and O₂'s fitted energy.", "Our list of phases has no other structure of this formula, so none was compared.", "In our tests on oxides, the gap in r²SCAN with a U missed measured ones by 0.5 eV on average, and was about as often too wide as too narrow.", "r²SCAN+U can choose the wrong magnetic order, or give one to a crystal that really has none."], "caution": "Some of these results are doubtful; see the notes after them.", "structure": {"cell": {"a": 5.288, "b": 5.739, "c": 9.284, "beta": 124.87}, "sites": [["Y", "4e", 0.2258, 0.0764, 0.7503], ["Co", "2a", 0, 0, 0], ["Pt", "2d", 0.5, 0, 0.5], ["O", "4e", 0.1267, 0.1884, 0.4406], ["O", "4e", 0.259, 0.6968, 0.4383], ["O", "4e", 0.3762, 0.0493, 0.2518]], "relaxed_in": "r²SCAN+U (U = 2.3 eV on Co)", "before_relaxation": {"source": "a guess, made by putting other elements into a known structure and scaling its cell", "space_group": "P2_1/c", "cell": {"a": 5.431, "b": 5.591, "c": 9.425, "beta": 125.19}, "sites": [["Y", "4e", 0.2375, 0.0526, 0.7502], ["Co", "2a", 0, 0, 0], ["Pt", "2d", 0.5, 0, 0.5], ["O", "4e", 0.1549, 0.2008, 0.4537], ["O", "4e", 0.251, 0.7061, 0.4503], ["O", "4e", 0.3413, 0.0241, 0.2496]]}}, "values": {"formation_energy_eV_per_atom": -2.505, "energy_above_hull_meV_per_atom": 28, "band_gap_eV": 2.26, "gap_is_direct": false, "least_direct_gap_eV": 2.36, "density_g_per_cm3": 7.58, "volume_Å3_per_atom": 11.56, "magnetic_order": "ferromagnetic", "kind_of_order_is_decided_in_this_method": true, "net_moment_μB_per_formula_unit": 3.0, "formation_energy_with_spin_orbit_eV_per_atom": -2.514, "band_gap_with_spin_orbit_eV": 2.26, "dimensions_of_bonding": 3, "is_polar": false, "nearest_neighbours_Å": {"Pt–O": 2.02, "Co–O": 2.05, "Y–O": 2.24}, "neighbours": {"Y": "8 O at 2.24 to 2.69 Å [1 more O at 3.25 Å]", "Co": "6 O (2 at 2.05 and 4 at 2.09 Å) [CoO₆ octahedron, angles 86 to 94°]", "Pt": "6 O (2 at 2.02, 2 at 2.03 and 2 at 2.04 Å) [PtO₆ octahedron, angles 87 to 93°]", "O1": "1 Pt at 2.03 Å, 1 Co at 2.09 Å and 3 Y (1 at 2.27, 1 at 2.51 and 1 at 2.69 Å)", "O2": "1 Pt at 2.04 Å, 1 Co at 2.09 Å and 3 Y (1 at 2.28, 1 at 2.49 and 1 at 2.69 Å)", "O3": "1 Pt at 2.02 Å, 1 Co at 2.05 Å and 2 Y at 2.24 and 2.29 Å"}, "shortest_distances_of_other_pairs_Å": {"Y–Pt": 3.09, "Y–Co": 3.09, "Y–Y": 3.73, "Co–Pt": 3.81}, "lowest_mixture_of_other_formulas": [{"formula": "Y2Pt2O7", "space_group": "Fd-3m", "share_of_atoms": 0.412, "formation_energy_eV_per_atom": -2.341, "structure_is_from": "the Materials Project"}, {"formula": "Y2O3", "space_group": "Ia-3", "share_of_atoms": 0.312, "formation_energy_eV_per_atom": -3.96, "structure_is_from": "the Materials Project"}, {"formula": "Co3O4", "space_group": "Fd-3m", "share_of_atoms": 0.175, "formation_energy_eV_per_atom": -1.309, "structure_is_from": "the Materials Project"}, {"formula": "CoPtO2", "space_group": "R-3m", "share_of_atoms": 0.1, "formation_energy_eV_per_atom": -1.012, "structure_is_from": "the Materials Project"}], "energy_above_that_mixture_meV_per_atom": 28}, "notes_on_the_results": {"notes": ["DFT reaches this structure both by itself and after a learned potential has taken the relaxation's first steps. No distortion of lower symmetry was looked for, except any that an order of spins or orbitals brings, so the crystal may be unstable against one.", "Through its 8 O, Y shares faces with 1 Co and 1 Pt, edges with 4 Y, 2 Co and 2 Pt, and corners with 6 Y, 1 Co and 1 Pt. Through its 6 O, Co shares faces with 2 Y, edges with 4 Y, and corners with 2 Y and 6 Pt. Through its 6 O, Pt shares faces with 2 Y, edges with 4 Y, and corners with 2 Y and 6 Co.", "Occupations of the d shells' natural orbitals, out of 1 for each spin, with U = 2.3 eV on Co: Co, majority 1.00 × 2, 0.99, 0.98 × 2 and minority 0.98 × 2, 0.14, 0.12, 0.06.", "The electrons with a U may settle in several states, and this is the lowest that a search found in this cell.", "The band gap is indirect, from Γ to the zone-boundary point k = (0.5, 0.5, −0.5). Both edges of the gap belong to the majority spin. The least direct gap within one spin lies at the zone-boundary point k = (0.5, 0.5, −0.5). Here k is in the reciprocal axes of the conventional cell."]}, "run_times": {"relaxation_and_ground_state": ["The learned potential PET-OMat, first guess at the structure, which DFT may not use (20 atoms): 9 s on 4 vCPUs (AMD EPYC).", "r²SCAN+U single point, 12 runs (20 atoms): from 14 s (48 k-points, light settings) to 54 s (48 k-points, spin-polarised) on 4 vCPUs (AMD EPYC), summing to 6.5 min.", "r²SCAN+U single point, 13 runs (spin-polarised): from 12 s (20 atoms, 48 k-points, light settings) to 4.3 min (80 atoms, 48 k-points) on 16 vCPUs (AMD EPYC), summing to 13 min.", "r²SCAN+U search for the lowest filling of the orbitals, 3 runs (20 atoms, 12 k-points, spin-polarised, light settings): 22 s to 2.2 min each on 4 vCPUs (AMD EPYC), summing to 3.9 min.", "r²SCAN+U relaxation, 2 runs (20 atoms, spin-polarised): 15 s (24 k-points, 5 steps) and 24 s (48 k-points, 6 steps) on 16 vCPUs (AMD EPYC).", "r²SCAN+U single point with band energies, 3 runs (20 atoms, spin-polarised): from 10 s (24 k-points, bands at 16 k-points) to 34 s (192 k-points, bands at 98 k-points) on 16 vCPUs (AMD EPYC), summing to 66 s.", "r²SCAN+U+SOC single point with band energies (20 atoms, 24 k-points, bands at 16 k-points): 78 s on 16 vCPUs (AMD EPYC).", "Together these used 4.9 vCPU-hours."]}}